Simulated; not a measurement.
{"formula": "Rb2VBr2Cl4", "space_group": "I4/mmm", "property": "band gap", "method": {"name": "HSE06, without phonons or spin–orbit coupling", "program": "dft", "known_error": "In our tests on 44 magnetic insulators of 3d metals, HSE06 missed the measured gap, mostly an edge of absorption, by 0.7 eV on average, and was usually too wide."}, "notes": ["The least direct gap is taken within one spin.", "HSE06 can hold up moments and open a false gap in a compound that is really a metal, as many with one d electron or a mixed valence are.", "Coordinates of k are in the reciprocal axes of the conventional cell.", "The remaining notes are on the crystal's structure and ground state.", "r²SCAN+U+rVV10 can choose the wrong magnetic order, or give one to a crystal that really has none.", "A U can give moments to a compound with one d electron that really has none, as it does the metal SrVO₃, and VO₂, whose ions really pair."], "caution": "The crystal's structure or ground state is in some doubt; see the notes after the results.", "values": {"band_gap_eV": 1.91, "gap_type": "between opposite spins", "valence_top_at": "Γ", "conduction_bottom_at": "zone-boundary point k = (0, 0, 1)", "least_direct_gap_eV": 1.99, "least_direct_gap_at": "Γ", "sizes_of_the_largest_moments_within_atomic_spheres_μB": {"V": 0.96}}, "structure": {"cell": {"a": 7.039, "c": 10.101}, "sites": [["Rb", "4d", 0, 0.5, 0.25], ["V", "2a", 0, 0, 0], ["Br", "4e", 0, 0, 0.2482], ["Cl", "8h", 0.2317, 0.2317, 0]], "relaxed_in": "r²SCAN+U+rVV10 (U = 1 eV on V)", "starting_structure": "a calculated one from the Alexandria database"}, "ground_state": {"method": "r²SCAN+U+rVV10", "program": "dft", "energy_above_hull_meV_per_atom": 14, "band_gap_eV": 0.86, "magnetic_order": "ferromagnetic", "kind_of_order_is_decided_in_this_method": false}, "notes_on_the_results": {"notes": ["The valence top is in the minority spin, and the conduction bottom in the other.", "The remaining notes are on the crystal's structure and ground state.", "The magnetic order is undecided, since the lowest states are too close to rank with confidence. The spins lie 7.0 Å or more apart and hardly couple, so they would be paramagnetic at all but the lowest temperatures.", "The gap depends on the order: in r²SCAN+U+rVV10 and on the same k-points, another state, with opposed spins and no net moment, has a gap that is 0.23 eV wider."]}, "run_times": {"this_property": ["HSE06 single point with band energies (9 atoms, 3×3×3 k-mesh, bands at 6 k-points, spin-polarised): 43 s on 16 vCPUs (Intel Xeon)."]}}